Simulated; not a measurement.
{"formula": "CuFeIrO6", "space_group": "C2/c", "property": "relaxed structure and formation energy", "method": {"name": "r²SCAN+U (U = 3 eV on Cu and 2.5 eV on Fe)", "program": "our DFT code", "known_error": "On oxides, oxysalts and halides of mono- and divalent Cu in our tests, each left out of the fit of its elements' energies, it missed measured formation enthalpies by 0.02 eV per atom on average. Its competing phases and elements may have used any of our builds. Put on one zero, their energies agreed within 0.13 meV per atom in nine of ten, but about one magnetic run in fifty ended in another state."}, "notes": ["A learned potential took the relaxation's first steps, and DFT finished it. No distortion of lower symmetry was looked for, except any that an order of spins or orbitals brings, so the crystal may be unstable against one.", "The values with spin–orbit coupling rest on a further run, with no atom moved and the spins started along c. All the others leave it out. In our tests on six compounds, our DFT code and VASP differed by 0.01 eV per atom on average in the coupling's effect on the formation energy.", "The hull is built from a list of measured and predicted phases of these elements, in the same method. Most of those were relaxed by a learned potential and then loosely by DFT, which in a few left the potential's cell as it was.", "The energies of the metals with a U, and of O₂, F₂ and Cl₂, each have a shift that is fitted to measured formation enthalpies.", "A label such as O1 counts that element's sites, in the structure's order.", "The formation energy is relative to Cu's fitted energy, Fe's fitted energy, fcc Ir and O₂'s fitted energy.", "Our list of phases has no other structure of this formula, so none was compared.", "A non-collinear magnetic order, of which none was calculated, may be lower.", "Its gap is called direct or indirect in the zone of the magnetic cell, which is twice as large as the crystal's primitive cell and folds its bands.", "Its band edges weren't searched for again with spin–orbit coupling, so its gap with that may be too wide. Its two gaps alone don't show whether spin–orbit coupling has inverted the bands.", "The magnetic orders were compared without spin–orbit coupling, which is strong on Ir, and can change which is lowest.", "r²SCAN+U can choose the wrong magnetic order, or give one to a crystal that really has none.", "Where Cu is beyond divalent, the gap and the moments can be false: r²SCAN with a U gave both to LaCuO₃, whose films are paramagnetic metals (Wang et al., arXiv:2504.07369, 2025).", "With a U, an order of the d orbitals can distort a crystal far more than it really does."], "caution": "Some of these results are doubtful; see the notes after them.", "structure": {"cell": {"a": 5.174, "b": 8.391, "c": 8.71, "beta": 92.83}, "sites": [["Cu", "4a", 0, 0, 0], ["Fe", "4e", 0, 0.3326, 0.25], ["Ir", "4e", 0, 0.6729, 0.25], ["O", "8f", 0.1269, 0.5, 0.1318], ["O", "8f", 0.1551, 0.1679, 0.6269], ["O", "8f", 0.1691, 0.176, 0.1347]], "relaxed_in": "r²SCAN+U (U = 3 eV on Cu and 2.5 eV on Fe)", "before_relaxation": {"source": "a calculated one from the Alexandria database", "space_group": "P-31c", "cell": {"a": 5.065, "c": 8.652}, "sites": [["Cu", "2b", 0, 0, 0], ["Fe", "2c", "1/3", "2/3", 0.25], ["Ir", "2d", "2/3", "1/3", 0.25], ["O", "12i", 0.0083, 0.3528, 0.6272]]}}, "values": {"formation_energy_eV_per_atom": -0.883, "energy_above_hull_meV_per_atom": 131, "band_gap_eV": 0.1, "gap_is_direct": false, "least_direct_gap_eV": 0.15, "density_g_per_cm3": 7.17, "volume_Å3_per_atom": 10.49, "magnetic_order": "antiferromagnetic", "kind_of_order_is_decided_in_this_method": false, "net_moment_μB_per_formula_unit": 0.0, "formation_energy_with_spin_orbit_eV_per_atom": -0.893, "band_gap_with_spin_orbit_eV": 0.08, "dimensions_of_bonding": 3, "is_polar": false, "nearest_neighbours_Å": {"Fe–O": 1.88, "Ir–O": 1.91, "Cu–O": 1.94}, "neighbours": {"Cu": "6 O (2 at 1.94, 2 at 2.05 and 2 at 2.29 Å) [CuO₆ octahedron, uneven bonds, angles 87 to 93°]", "Fe": "6 O (2 at 1.88, 2 at 1.89 and 2 at 2.04 Å) [FeO₆ octahedron, angles 82 to 98°]", "Ir": "6 O (4 at 1.91 and 2 at 1.94 Å) [IrO₆ octahedron, angles 81 to 95°]", "O1": "1 Fe at 1.88 Å, 1 Ir at 1.91 Å (Fe–O–Ir 98°) and 1 Cu at 2.29 Å", "O2": "1 Ir at 1.91 Å, 1 Cu at 1.94 Å and 1 Fe at 2.04 Å", "O3": "1 Fe at 1.89 Å, 1 Ir at 1.94 Å and 1 Cu at 2.05 Å"}, "shortest_distances_of_other_pairs_Å": {"Fe–Ir": 2.86, "Cu–Ir": 3.5, "Cu–Fe": 3.54}, "lowest_mixture_of_other_formulas": [{"formula": "FeIr2O6", "space_group": "P4_2/mnm", "share_of_atoms": 0.5, "formation_energy_eV_per_atom": -1.194, "structure_is_from": "our own calculations"}, {"formula": "CuO", "space_group": "C2/c", "share_of_atoms": 0.222, "formation_energy_eV_per_atom": -0.813, "structure_is_from": "the Materials Project"}, {"formula": "Fe2O3", "space_group": "R-3c", "share_of_atoms": 0.139, "formation_energy_eV_per_atom": -1.703, "structure_is_from": "the Materials Project"}, {"formula": "O2", "share_of_atoms": 0.139}], "energy_above_that_mixture_meV_per_atom": 131}, "notes_on_the_results": {"notes": ["The crystal's relaxation began in space group P-31c with 18 atoms in the primitive cell, and didn't keep that symmetry.", "Through its 6 O, Cu shares corners with 6 Fe and 6 Ir. Through its 6 O, Fe shares edges with 3 Ir, and corners with 6 Cu. Through its 6 O, Ir shares edges with 3 Fe, and corners with 6 Cu.", "The magnetic order is undecided, since the runs disagree on how the lowest states rank.", "Against the structure on which the magnetic orders were first compared, the lowest one's relaxation strains the crystal by up to 2.6% and shifts atoms by up to 0.09 Å.", "Occupations of the d shells' natural orbitals, out of 1 for each spin, with U = 3 eV on Cu and 2.5 eV on Fe: Cu, majority 1.00, 0.99 × 2, 0.98, 0.97 and minority 0.99 × 3, 0.95, 0.35; Fe, majority 0.99 × 3, 0.98, 0.77 and minority 0.34, 0.30, 0.16, 0.13 × 2.", "The electrons with a U may settle in several states, and this is the lowest that a search found in this cell. The orbitals with a U have less symmetry than the starting structure, and the atoms were free to follow.", "The crystal has moments on Ir, which has no U, and in our tests on such compounds so narrow a gap in r²SCAN+U was typically a seventh of HSE06's."]}, "run_times": {"relaxation_and_ground_state": ["The learned potential PET-OMat, first guess at the structure, which DFT may not use (18 atoms): 8 s on 4 vCPUs (AMD EPYC).", "Our DFT code, r²SCAN+U single point (18 atoms, 75 k-points, spin-polarised): 34 s on 4 vCPUs (AMD EPYC).", "Our DFT code, r²SCAN+U single point, 4 runs (18 atoms, 168 k-points, spin-polarised, light settings): 41 s to 4.1 min each on 16 vCPUs (AMD EPYC), summing to 10 min.", "Our DFT code, r²SCAN+U search for the lowest filling of the orbitals, 3 runs (spin-polarised, light settings): from 29 s (36 atoms, 12 k-points) to 6.9 min (18 atoms, 18 k-points) on 4 vCPUs (AMD EPYC), summing to 9.2 min.", "Our DFT code, r²SCAN+U single point, 11 runs: from 18 s (18 atoms, 48 k-points, spin-polarised) to 34 s (18 atoms, 75 k-points, spin-polarised) on 4 vCPUs (AMD EPYC), summing to 4.6 min.", "Our DFT code, r²SCAN+U single point, 23 runs (spin-polarised): from 9 s to 54 s (both of those: 18 atoms, 168 k-points, light settings) on 16 vCPUs (AMD EPYC), summing to 9.9 min.", "Our DFT code, r²SCAN+U relaxation, 5 runs (spin-polarised): from 41 s (18 atoms, 216 k-points, 8 steps) to 2.8 min (36 atoms, 108 k-points, 11 steps) on 16 vCPUs (AMD EPYC), summing to 7.4 min.", "Our DFT code, r²SCAN+U single point with band energies, 4 runs (36 atoms, spin-polarised): from 22 s (45 k-points, bands at 15 k-points) to 55 s (108 k-points, bands at 131 k-points) on 16 vCPUs (AMD EPYC), summing to 2.6 min.", "Our DFT code, r²SCAN+U+SOC single point with band energies (36 atoms, 45 k-points, bands at 15 k-points): 96 s on 16 vCPUs (AMD EPYC).", "Together these used 9.4 vCPU-hours."]}}